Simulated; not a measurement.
{"formula": "BaF4", "space_group": "P2_1/m", "property": "surface energy and band edges", "of": {"face": "(0 1 1)", "termination": "half a plane of F, with half a plane of F at 0.55 Å and F at 1.26 Å beneath it as cut"}, "method": {"name": "r²SCAN on a slab, with HSE06 for the band edges that are marked so", "program": "dft", "known_error": "In our tests on ten faces, ionisation energies were on average 0.4 eV off in HSE06 and 0.8 in r²SCAN, and up to 1.1 and 1.7 too low (MgO), and seven faces' affinities 0.3 and 0.4 eV off on average, and up to 0.9 and 1.2; the surface energy is untested."}, "notes": ["The band edges are the crystal's own, and leave out the face's states in the gap.", "The cut isn't flat, but goes round some atoms.", "The slab is bare and stoichiometric. A learned potential (PET-OMat) chose its cut and starting positions, from which r²SCAN relaxed it, with its middle held. A reconstruction may have been missed.", "The remaining notes are on the crystal's structure and ground state.", "The gap of a halide in r²SCAN is typically 25 to 35% too narrow, by our tests."], "structure": {"cell": {"a": 4.569, "b": 4.696, "c": 6.552, "beta": 92.22}, "sites": [["Ba", "2e", 0.2491, 0.25, 0.2516], ["F", "2e", 0.1072, 0.25, 0.6792], ["F", "2e", 0.3976, 0.25, 0.8244], ["F", "2e", 0.7352, 0.25, 0.4928], ["F", "2e", 0.7657, 0.25, 0.0082]], "relaxed_in": "r²SCAN", "starting_structure": "a calculated one from the Open Quantum Materials Database", "slab": {"atoms": 50, "thickness_A": 19.1, "surface_cell": {"a": 4.7, "b": 7.84, "gamma": 90.0}}}, "values": {"surface_energy_J_per_m2": 0.36, "ionisation_energy_eV": 8.94, "electron_affinity_eV": 6.84, "ionisation_energy_hse06_eV": 9.45, "electron_affinity_hse06_eV": 6.33, "gap_at_face_eV": 1.41, "filled_surface_states_above_valence_top_eV": 0.69, "tensile_surface_stress_averaged_over_directions_N_per_m": 1.5, "outer_atoms_move_out_from_slab_middle_A": {"F": 0.26}}, "ground_state": {"method": "r²SCAN", "program": "dft", "energy_above_hull_meV_per_atom": 12, "magnetic_order": "none"}, "notes_on_the_results": {"notes": ["The cut breaks 27.2 Ba–F (2.88 to 2.91 Å) bonds per nm², besides 5.4 F–F (2.05 Å) contacts, for the two new faces together.", "The remaining notes are on the crystal's structure and ground state.", "The crystal's structure is within 0.1 Å of space group R-3m.", "The crystal's relaxation began in space group P-1 with 10 atoms in the primitive cell, and ended within 0.03 Å of the higher symmetry of space group P2_1/m."]}, "run_times": {"this_property": ["The learned potential PET-OMat, first guess at the structure, which DFT may not use (10 atoms): 8 s on 4 vCPUs (AMD EPYC).", "The learned potential PET-OMat, screening and relaxations of candidate slabs, 3 runs (at most 128 atoms): from 74 s (1 face) to 7.2 min (13 faces) on 16 vCPUs (Intel Xeon), summing to 9.9 min.", "r²SCAN relaxation in a fixed cell, 7 runs (cell with vacuum): from 17 s (30 atoms, 8 k-points, 9 steps) to 70 s (30 atoms, 8 k-points, 43 steps) on 16 vCPUs, summing to 3.8 min.", "r²SCAN single point, 8 runs: from 5 s (10 atoms, 240 k-points) to 34 s (50 atoms, 20 k-points, cell with vacuum) on 16 vCPUs, summing to 1.9 min.", "r²SCAN single point, 6 runs: from 9 s (10 atoms, 105 k-points) to 24 s (30 atoms, 6 k-points, cell with vacuum) on 4 vCPUs (Intel Xeon), summing to 1.7 min.", "r²SCAN single point with band energies, 3 runs (50 atoms, bands at 29 k-points, cell with vacuum): from 27 s (20 k-points) to 51 s (15 k-points) on 16 vCPUs, summing to 2.0 min.", "r²SCAN single point with band energies, 2 runs (10 atoms, bands at 1 k-point): 9 s (60 k-points) and 10 s (64 k-points) on 4 vCPUs (Intel Xeon).", "HSE06 single point with band energies (10 atoms, 64 k-points, bands at 8 k-points): 17 s on 16 vCPUs (AMD EPYC).", "HSE06 single point, 3 runs (30 atoms, 6 k-points, cell with vacuum): 18 to 48 s each on 16 vCPUs (Intel Xeon), summing to 1.8 min.", "Together these used 5.4 vCPU-hours.", "These runs were for 4 cuts of its faces together."]}}